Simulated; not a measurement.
{"formula": "Sc5Zr", "space_group": "Cm", "property": "plasma frequency and Fermi velocity", "method": {"name": "r²SCAN", "program": "The DFT code and BoltzTraP2 26.3.1", "known_error": "In our tests on 28 metals, its plasma frequencies missed the measured ones by 13% in the median and were mostly too high, most of all in the magnets Fe and FeSn, at 1.7 and 2.6 times the measured."}, "notes": ["BoltzTraP2 interpolated the bands from 1006 irreducible k-points. The sums over the Fermi surface are at 300 K, without spin–orbit coupling. The plasma frequency is Drude's, unscreened. All electrons are taken to have one mean free path λ, which isn't calculated. Correlations that make electrons heavier are left out.", "These are the figures of the magnetic order that is given, and can change much with that order.", "The remaining notes are on the crystal's structure and ground state.", "r²SCAN can give a metal moments that are too large, or that the real one lacks, and can choose the wrong order."], "caution": "The crystal's structure or ground state is in some doubt; see the notes after the results.", "structure": {"cell": {"a": 11.934, "b": 3.287, "c": 7.762, "beta": 104.26}, "sites": [["Sc", "2a", 0, 0, 0], ["Sc", "2a", 0.0615, 0, 0.602], ["Sc", "2a", 0.3345, 0, 0.6593], ["Sc", "2a", 0.3897, 0, 0.2762], ["Sc", "2a", 0.7206, 0, 0.9459], ["Zr", "2a", 0.6708, 0, 0.3311]], "relaxed_in": "r²SCAN", "starting_structure": "a calculated one from the Alexandria database"}, "values": {"plasma_frequency_eV": 2.28, "rms_fermi_velocity_1e5_m_per_s": 2.35, "resistivity_times_mean_free_path_1e-16_ohm_m2": 23.8, "lowest_plasma_frequency_eV": 2.0, "highest_plasma_frequency_eV": 2.65, "resistivity_times_mean_free_path_along_best_axis_1e-16_ohm_m2": 17.3, "resistivity_times_mean_free_path_along_worst_axis_1e-16_ohm_m2": 31.4, "spin_polarisation_of_current_percent": 40}, "ground_state": {"method": "r²SCAN", "program": "dft", "energy_above_hull_meV_per_atom": 9, "magnetic_order": "ferromagnetic", "kind_of_order_is_decided_in_this_method": false}, "notes_on_the_results": {"notes": ["The plasma frequency is 2.65 eV along b, 2.15 at 5° from a and 2.00 at 5° from the normal to the ab plane, with a root mean square of 2.28.", "The resistivity times λ is 17.3 × 10⁻¹⁶ Ω m² along b, 27.6 at 4° from the normal to the bc plane and 31.4 at 4° from c, with a harmonic mean of 23.8.", "The mean plasma frequency is 1.91 eV for the majority spin and 1.25 eV for the minority spin, which add in squares. In these sums the two spins have 0.50 and 0.39 states per eV and atom, with root-mean-square velocities of 2.61 and 1.95 × 10⁵ m/s. With one relaxation time, the current's spin polarisation is 40%, in favour of the majority spin.", "The remaining notes are on the crystal's structure and ground state.", "The magnetic order is undecided, since the lowest states are too close to rank with confidence."]}, "run_times": {"this_property": ["r²SCAN single point with band energies, 5 runs (6 atoms, 768 k-points, spin-polarised): from 38 s (bands at 138 k-points) to 82 s (bands at 1,006 k-points) on 16 vCPUs (AMD EPYC), summing to 4.5 min.", "BoltzTraP2, band interpolation and Boltzmann transport, 3 runs (6 atoms, 13 bands): from 4 s (138 irreducible k-points) to 8 s (1,006 irreducible k-points) on 4 vCPUs (AMD EPYC), summing to 16 s.", "Together these used 72 vCPU-minutes."]}}